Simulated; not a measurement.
{"formula": "Cu3PS4", "space_group": "Pmn2_1", "property": "relaxed structure and ground state", "method": {"name": "HSEsol", "program": "dft", "in_general": "The crystal is relaxed with density functional theory in a plane-wave PAW code, using HSEsol, a hybrid of PBEsol with a quarter of exact exchange at short range, with spin. DFT starts from a learned potential's guess (PET-MAD or PET-OMat) where that lies near the starting structure, and from the starting structure too where the guess goes far. A few collinear magnetic orders are tried wherever a moment survives, and the relaxation keeps the starting symmetry unless such an order lowers it. All this is at 0 K, for perfectly ordered crystals, without zero-point energy, spin–orbit coupling, a Hubbard U or long-range dispersion forces. Here r²SCAN relaxes each crystal first and searches its magnetic orders. HSEsol then relaxes it again on a coarser k-mesh, and its energy is corrected to the usual mesh by the change that r²SCAN shows between the two. In HSE06, where we tested it, that leaves an error of about 2 meV per atom in an insulator, and up to 20 in a metal. Where both functionals give a crystal no moments and a gap of over 0.15 eV, and r²SCAN shows that the coarser mesh displaces its structure, that is corrected in the same way.", "caveats": ["HSEsol keeps HSE06's screening length, which HSE06's authors chose partly by its agreement with 13 solids' measured band gaps, and this crystal may have been among them."]}, "values": {"volume_Å3_per_atom": 16.93, "density_g_per_cm3": 4.29, "formation_energy_eV_per_atom": -0.436, "band_gap_eV": 2.4, "least_direct_gap_eV": 2.53, "magnetic_order": "none"}, "structure": {"cell": {"a": 7.198, "b": 6.261, "c": 6.009}, "sites": [["Cu", "2a", 0, 0.1493, 0], ["Cu", "4b", 0.2465, 0.3232, 0.491], ["P", "2a", 0, 0.8242, 0.5019], ["S", "2a", 0, 0.1316, 0.6212], ["S", "2a", 0, 0.8192, 0.1596], ["S", "4b", 0.2349, 0.6686, 0.6153]], "relaxed_in": "HSEsol", "starting_structure": "a measured one from the Crystallography Open Database", "before_relaxation": {"space_group": "Pmn2_1", "cell": {"a": 7.282, "b": 6.339, "c": 6.075}, "sites": [["Cu", "2a", 0, 0.1475, 0], ["Cu", "4b", 0.2456, 0.3216, 0.489], ["P", "2a", 0, 0.8234, 0.5016], ["S", "2a", 0, 0.1281, 0.6193], ["S", "2a", 0, 0.8175, 0.1601], ["S", "4b", 0.233, 0.668, 0.6119]]}}, "measured": ["Measured at an unlisted temperature: a = 7.282 Å, b = 6.339 Å and c = 6.075 Å (Zeitschrift für Kristallographie 217, 51, 2002; COD 8104123). The relaxed volume is 3.4% smaller. In the measured cell, the relaxed fractional coordinates put every atom within 0.03 Å of its measured place."], "notes_on_the_results": {"notes": ["Relaxed Cu₃PS₄: space group Pmn2_1, 16 atoms in the primitive cell, 16.93 Å³ per atom, 4.29 g/cm³", "Neighbours: Cu1 has 4 S (2 at 2.28 and 2 at 2.33 Å) [CuS₄ tetrahedron]. Cu2 has 4 S at 2.26 to 2.29 Å [CuS₄ tetrahedron, angles 105 to 114°]. P has 4 S (1 at 2.05, 1 at 2.06 and 2 at 2.07 Å). S1 has 1 P at 2.05 Å and 3 Cu at 2.28 Å. S2 has 1 P at 2.06 Å and 3 Cu (2 at 2.27 and 1 at 2.28 Å). S3 has 1 P at 2.07 Å and 3 Cu (1 at 2.26, 1 at 2.29 and 1 at 2.33 Å). The shortest Cu–Cu distance is 3.48 Å.", "Formation energy: −0.436 eV per atom, from fcc Cu (space group Fm-3m), black P (space group Cmce; measured enthalpies usually start from red P or else from white P, which lies higher) and orthorhombic S₈ (space group Fddd).", "Magnetism: no moments.", "r²SCAN had relaxed the crystal to 17.14 Å³ per atom.", "Band gap (HSEsol): 2.40 eV, indirect, from Γ to a point near k = (0, 0, 0.4). The least direct gap is 2.53 eV, at Γ. On this structure r²SCAN's gap is 1.57 eV, from the zone-boundary point k = (0, 0.5, 0) to a point near k = (0, 0, 0.4), and its least direct gap is 1.67 eV. Here k is in the reciprocal axes of the conventional cell."]}, "run_times": {"this_calculation": ["r²SCAN single point, 4 runs (16 atoms): from 8 s (3×3×3 k-mesh) to 26 s (192 k-points) on 4 vCPUs (AMD EPYC), summing to 66 s.", "r²SCAN relaxation (16 atoms, 36 k-points, 5 steps): 13 s on 4 vCPUs (AMD EPYC).", "HSEsol relaxation (16 atoms, 3×3×3 k-mesh, 6 steps): 3.0 min on 16 vCPUs (AMD EPYC).", "r²SCAN single point with band energies (16 atoms, 36 k-points, bands at 72 k-points): 10 s on 16 vCPUs (AMD EPYC).", "r²SCAN single point with band energies, 2 runs (16 atoms, 36 k-points): 19 s (bands at 10 k-points) and 30 s (bands at 33 k-points) on 4 vCPUs (Intel Xeon).", "HSEsol single point with band energies (16 atoms, 36 k-points, bands at 4 k-points): 65 s on 16 vCPUs (AMD EPYC).", "Together these used 77 vCPU-minutes."]}}